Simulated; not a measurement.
{"formula": "LiY2MnS5", "space_group": "Cmc2_1", "property": "refractive index and optical absorption", "method": {"name": "r²SCAN by independent particles, moved to HSE06's gap, without excitons, local fields, phonons or spin–orbit coupling", "program": "dft", "known_error": "We have no test on magnets, and in our tests on 54 other crystals with direct gaps over 1.2 eV, it missed the refractive index measured below the gap by 3% on average."}, "notes": ["In a magnet one shift for all transitions is crude, and those within an ion's own shell, which colour many such crystals, are missing.", "The onsets share the error of HSE06's gap. In our tests on 44 magnetic insulators of 3d metals, HSE06 missed the measured gap, mostly an edge of absorption, by 0.7 eV on average, and was usually too wide.", "The remaining notes are on the crystal's structure and ground state.", "r²SCAN can choose the wrong magnetic order, or give one to a crystal that really has none."], "caution": "Some of these results are doubtful; see the notes after them.", "structure": {"cell": {"a": 3.771, "b": 17.736, "c": 10.449}, "sites": [["Li", "4a", 0, 0.2249, 0], ["Y", "4a", 0, 0.1044, 0.307], ["Y", "4a", 0, 0.1154, 0.6906], ["Mn", "4a", 0, 0.4095, 0.4906], ["S", "4a", 0, 0.0285, 0.0682], ["S", "4a", 0, 0.308, 0.3411], ["S", "4a", 0, 0.3216, 0.6588], ["S", "4a", 0, 0.3579, 0.9999], ["S", "4a", 0, 0.4824, 0.3048]], "relaxed_in": "r²SCAN", "starting_structure": "a calculated one from the Alexandria database"}, "values": {"refractive_index_at_long_wavelengths": 2.82, "electronic_permittivity": 7.97, "refractive_index_at_589_nm": 2.81, "refractive_index_at_589_nm_by_polarisation": {"along a": 2.6, "along b": 2.54, "along c": 3.26}, "birefringence_at_long_wavelengths": 0.181, "birefringence_at_589_nm": 0.729, "abbe_number": null, "onset_of_direct_absorption_at_1_per_μm_eV": 1.34, "onset_above_band_gap_eV": 0.13, "onset_of_direct_absorption_at_10_per_μm_eV": 1.8, "direct_absorption_at_589_nm_per_μm": 15, "efficiency_of_an_ideal_solar_cell_0.5_μm_thick_by_direct_absorption_percent": 29.3}, "ground_state": {"method": "r²SCAN", "program": "dft", "energy_above_hull_meV_per_atom": 38, "magnetic_order": "antiferromagnetic"}, "notes_on_the_results": {"notes": ["Every transition is moved up by 0.44 eV, which makes the least direct gap 1.21 eV, as in HSE06. That is also its band gap.", "The transition across r²SCAN's least direct gap is weak: its Kane energy 2|p|²/m is 0.07 eV, as a mean over polarisations (0.00 along a, 0.00 along b and 0.22 along c). The first transition at that point whose mean Kane energy is 1 eV or more lies 2.10 eV higher.", "Some polarisation reaches 1 per μm at 1.30 eV, and at 1.59 eV all of them do, a spread of 0.29 eV. By axis, it is first reached at 1.59 eV along a, 1.30 eV along b and 1.38 eV along c.", "Up to 8 eV, the mean ε₂, smoothed by 0.1 eV, has peaks of 4.5 at 1.9 eV and 8.1 at 6.1 eV.", "Light of 589 nm lies above the direct gap, so the index there is the real part of a complex one, which we haven't tested and which can change fast with the wavelength. The mean index doesn't rise from 656 nm to 486, where it is 3.18 and 2.85, so it has no Abbe number.", "Sunlight (AM1.5G) offers 39.6 mA/cm² above the band gap of 1.21 eV, of which a film 500 nm thick on a mirror, with no reflection at its front, absorbs 34.9. With only the radiative loss of a perfect absorber with that gap, a film's efficiency would be 29.3%.", "The order of its spins splits polarisations that the given structure makes alike, so the spread of the onsets is unsure, and the birefringence may owe something to that order.", "The remaining notes are on the crystal's structure and ground state.", "Without a U, the gap in r²SCAN of a compound with moments on an open d shell can be several times too narrow."]}, "run_times": {"this_property": ["HSE06 single point with band energies, 2 runs (36 atoms, 12 k-points, bands at 7 k-points, spin-polarised): 64 s to 4.8 min each on 32 vCPUs.", "PBEsol+U single point, 2 runs (36 atoms, 4 k-points, spin-polarised): 9 to 10 s each on 4 vCPUs (AMD EPYC).", "PBEsol+U search for the lowest filling of the orbitals (36 atoms, 4 k-points, spin-polarised, light settings): 7 s on 4 vCPUs (AMD EPYC).", "r²SCAN single point with independent-particle optics (36 atoms, 60 k-points, 335 bands, k·p interpolation between the k-points, spin-polarised): 2.8 min on 16 vCPUs (AMD EPYC).", "r²SCAN single point with independent-particle optics (36 atoms, 60 k-points, 1 k-point for the optics, 110 empty bands, spin-polarised): 2.0 min on 16 vCPUs (AMD EPYC).", "Together these used 4.5 vCPU-hours."]}}